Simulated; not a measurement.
{"formula": "TiPtZn2", "space_group": "F-43m", "property": "relaxed structure and formation energy", "method": {"name": "r²SCAN", "program": "dft", "known_error": "On alloys and other crystals with few anions or none in our tests, it missed measured formation enthalpies by 0.05 eV per atom and volumes by 1.5% on average. Its competing phases and elements may have used any of our builds. Put on one zero, their energies agreed within 0.13 meV per atom in nine of ten, but about one magnetic run in fifty ended in another state."}, "notes": ["A learned potential took the relaxation's first steps, and DFT finished it. No distortion of lower symmetry was looked for, except any that an order of spins or orbitals brings, so the crystal may be unstable against one.", "The values with spin–orbit coupling rest on a further run, with no atom moved. All the others leave it out.", "The hull is built from a list of measured and predicted phases of these elements, in the same method. Most of those were relaxed by a learned potential and then loosely by DFT, which in a few left the potential's cell as it was.", "In our tests the cohesive energies of 22 transition metals missed by 0.4 eV per atom on average, and a compound carries its elements' errors in proportion.", "The states at the Fermi level are averaged over about 0.1 eV.", "A label such as Zn1 counts that element's sites, in the structure's order.", "The formation energy is relative to ω-Ti (lower in r²SCAN than its usual form), fcc Pt and hcp Zn.", "Our list of phases has no other structure of this formula, so none was compared."], "structure": {"cell": {"a": 6.15}, "sites": [["Ti", "4a", 0, 0, 0], ["Pt", "4c", 0.25, 0.25, 0.25], ["Zn", "4b", 0.5, 0.5, 0.5], ["Zn", "4d", 0.75, 0.75, 0.75]], "relaxed_in": "r²SCAN", "before_relaxation": {"source": "a calculated one from the Open Quantum Materials Database", "space_group": "F-43m", "cell": {"a": 6.2}, "sites": [["Ti", "4a", 0, 0, 0], ["Pt", "4c", 0.25, 0.25, 0.25], ["Zn", "4b", 0.5, 0.5, 0.5], ["Zn", "4d", 0.75, 0.75, 0.75]]}}, "values": {"formation_energy_eV_per_atom": -0.599, "energy_above_hull_meV_per_atom": 10, "cohesive_energy_eV_per_atom": 3.93, "band_gap_eV": 0.0, "states_at_fermi_level_per_eV_per_atom": 0.38, "unenhanced_sommerfeld_coefficient_mJ_per_K2_per_mol_of_atoms": 0.9, "density_g_per_cm3": 10.67, "volume_Å3_per_atom": 14.54, "magnetic_order": "none", "formation_energy_with_spin_orbit_eV_per_atom": -0.593, "band_gap_with_spin_orbit_eV": 0.0, "states_at_fermi_level_with_spin_orbit_per_eV_per_atom": 0.36, "dimensions_of_bonding": 3, "is_polar": false, "nearest_neighbours_Å": {"Pt–Zn": 2.66, "Ti–Pt": 2.66, "Ti–Zn": 2.66}, "neighbours": {"Ti": "4 Pt at 2.66 Å and 10 Zn (4 at 2.66 and 6 at 3.07 Å)", "Pt": "10 Zn (4 at 2.66 and 6 at 3.07 Å) and 4 Ti at 2.66 Å", "Zn1": "4 Pt at 2.66 Å, 4 Zn at 2.66 Å and 6 Ti at 3.07 Å", "Zn2": "4 Ti at 2.66 Å, 4 Zn at 2.66 Å and 6 Pt at 3.07 Å"}, "lowest_mixture_of_other_formulas": [{"formula": "TiPtZn", "space_group": "Cmcm", "share_of_atoms": 0.635, "formation_energy_eV_per_atom": -0.786, "structure_is_by_analogy": true}, {"formula": "Pt2Zn11", "space_group": "I-43m", "share_of_atoms": 0.25, "formation_energy_eV_per_atom": -0.306, "structure_is_by_analogy": true}, {"formula": "TiZn2", "space_group": "P6_3/mmc", "share_of_atoms": 0.115, "formation_energy_eV_per_atom": -0.29, "structure_is_from": "the Materials Project"}], "energy_above_that_mixture_meV_per_atom": 10}, "notes_on_the_results": {"notes": ["The relaxed crystal is itself among the listed phases, one from OQMD.", "No lower state came from starting with parallel or opposed spins."]}, "run_times": {"relaxation_and_ground_state": ["The learned potential PET-MAD, first guess at the structure, which DFT may not use (4 atoms): 9 s on 4 vCPUs (AMD EPYC).", "r²SCAN single point, 7 runs: from 4 s (4 atoms, 8×8×8 k-mesh, light settings) to 15 s (8 atoms, 256 k-points, spin-polarised, light settings) on 4 vCPUs (AMD EPYC), summing to 57 s.", "r²SCAN relaxation, 2 runs (4 atoms): 9 s (9×9×9 k-mesh, 5 steps) and 14 s (15×15×15 k-mesh, 4 steps) on 4 vCPUs (AMD EPYC).", "r²SCAN single point with band energies (4 atoms, 9×9×9 k-mesh, bands at 132 k-points): 10 s on 4 vCPUs (AMD EPYC).", "r²SCAN single point with density of states (4 atoms, 13×13×13 k-mesh): 10 s on 4 vCPUs (AMD EPYC).", "r²SCAN+SOC single point with density of states (4 atoms, 13×13×13 k-mesh): 12 s on 16 vCPUs (AMD EPYC).", "Together these used 10 vCPU-minutes."]}}